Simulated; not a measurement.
{"formula": "La2YSnN", "space_group": "P4/mmm", "property": "optical response and colour of a metal", "method": {"name": "r²SCAN+rVV10", "program": "dft", "known_error": "In our tests on 21 metals, its reflectance near 633 nm missed the measured one by 4 percentage points in the median, but by 19 to 28 in copper, TiN and AuAl₂, and in an earlier test by 38 in VN."}, "notes": ["The spectrum is that of independent particles, without local fields or spin–orbit coupling. The free electrons' damping isn't calculated, but taken as 0.1 eV. The transitions between bands are smeared by 0.1 eV, and their lifetimes, which would smooth peaks and dips, are left out.", "A reflectance is a flat surface's at normal incidence, and the colour is that of its mirror reflection in daylight. They and ε are means over polarisations. The film is free-standing and has that mean ε, and the sunlight is AM1.5G. The sphere is far smaller than the wavelength, and a value for a range is a mean over photon energy. The dip is the lowest clear local minimum from 390 to 750 nm, and its place is only rough.", "r²SCAN+rVV10 misplaces the f levels of La, so the transitions from or to them are unreliable.", "The lowest plasmon is taken as the first energy at which ε₁ rises through zero with an ε₂ under 2, or under 5 if that zero is sharp. The strongest peak of energy loss can lie far higher. Over 8 eV ε₁ often grazes zero, so the plasmon can be many eV wide, and another zero could have counted. Its energy hasn't been tested against measurement."], "structure": {"cell": {"a": 5.093, "c": 4.814}, "sites": [["La", "2e", 0, 0.5, 0.5], ["Y", "1a", 0, 0, 0], ["Sn", "1c", 0.5, 0.5, 0], ["N", "1b", 0, 0, 0.5]], "relaxed_in": "r²SCAN+rVV10", "starting_structure": "a calculated one from the Alexandria database"}, "values": {"unscreened_plasma_energy_of_free_electrons_eV": 4.08, "least_unscreened_plasma_energy_over_polarisations_eV": 4.02, "polarisation_of_plasmon_and_onset": "none, as they are those of the mean ε", "lowest_plasmon_eV": 11.65, "interband_onset_eV": null, "reflectance_percent": {"450 nm": 43, "550 nm": 39, "633 nm": 36, "650 nm": 35}, "permittivity_at_633_nm": {"ε1": 4.4, "ε2": 9.7}, "dip_in_reflectance": {"wavelength_nm": 670, "reflectance_percent": 35}, "interband_ε2": {"0.5 eV": 3.6, "0.75 eV": 20, "1 eV": 29, "1.25 eV": 21, "1.5 eV": 12, "2 eV": 9.9, "3 eV": 12, "5 eV": 7.3}, "colour_CIELAB": {"L*": 69, "a*": -1, "b*": -4, "C*": 4}, "sunlight_absorbed_by_an_opaque_piece_percent": 51, "daylight_through_a_10_nm_film_percent": 37, "width_of_hyperbolic_range_eV": 0.0, "absorption_of_a_small_sphere_in_water_um2_per_um3": {"400 to 700 nm": 16, "700 to 1350 nm": 9.7}, "mean_interband_ε2_from_800_to_2500_nm": 19}, "ground_state": {"method": "r²SCAN+rVV10", "program": "dft", "energy_above_hull_meV_per_atom": 98, "magnetic_order": "none"}, "notes_on_the_results": {"notes": ["The free electrons' plasma energy is 4.08 eV (4.0 across c and 4.2 along c). The mean ε₁ first rises through zero at 0.69 eV, but with an ε₂ of 20 that is too damped to count as a plasmon. The lowest zero that is sharp, or has little loss, is the plasmon at 11.65 eV. By axis, the lowest plasmons are: none under 8 eV (a zero at 0.67 eV is too damped) across c and 7.15 eV (a zero at 0.72 eV is too damped) along c.", "Up to 8 eV, the mean ε₂ of the transitions between bands has local peaks of 29 at 1.0 eV, 14 at 2.8 eV and 8.6 at 5.5 eV. It is already over 1 at 0.3 eV, the lowest energy that is looked at, so no onset is given. A clear window, in which it stays under 1 just above the plasmon, is looked for only where the plasmon lies under 5 eV.", "At 633 nm, depending on the polarisation, it reflects 38% across c and 31% along c, a contrast of 8 points by the unrounded values.", "Between 0.5 and 5 eV, a small sphere of it in water absorbs with its most prominent peak at 1.68 eV, where its cross-section for each volume is 19 μm² per μm³ and ε is −2.6 + 7.9i for the polarisation that absorbs most. By 5 eV that cross-section has risen further, to 54. The sphere's plasmon needs ε₁ near −3.5 and a small ε₂.", "From 2.98 eV to 3.23 eV, ε₁ is negative for one polarisation and positive for another, and that is the widest of several such stretches. But to count as hyperbolic it has to be larger in size than ε₂ in both, and no such range is 0.05 eV wide. Within that stretch it comes nearest at 3.12 eV, where ε is −1.2 + 11i across c and 2.6 + 9.7i along c."]}, "run_times": {"this_property": ["r²SCAN+rVV10 single point with independent-particle optics (5 atoms, 432 k-points, 95 bands, k·p interpolation between the k-points): 64 s on 4 vCPUs (AMD EPYC)."]}}